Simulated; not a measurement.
{"formula": "Ni2ScSnO6", "space_group": "R3", "property": "Bader charges", "method": {"name": "r²SCAN+U (U = 2.4 eV on Ni), with Bader's analysis of the density", "program": "our DFT code", "known_error": "In our tests on over 100 crystals, our DFT code's and VASP's mean charges of an element differed by 0.01 e in the median, and by about 0.3 e at most, in perchlorates, where our DFT code's match a calculation with all the electrons."}, "notes": ["A Bader charge is not an oxidation state: in a salt it's usually smaller, and in an alloy it also counts how the atoms share the space.", "Our own script averages the atoms' charges, and gives any maximum of the density on a bond between two like atoms of a non-metal or metalloid to those atoms.", "Electrons between the atoms, as in an electride, count as an atom's unless the density has a maximum there.", "The values leave out spin–orbit coupling.", "The remaining notes are on the crystal's structure and ground state.", "r²SCAN+U can choose the wrong magnetic order, or give one to a crystal that really has none."], "caution": "The crystal's structure or ground state is in some doubt; see the notes after the results.", "structure": {"cell": {"a": 5.157, "c": 13.945}, "sites": [["Ni", "3a", 0, 0, 0], ["Ni", "3a", 0, 0, 0.4976], ["Sc", "3a", 0, 0, 0.2041], ["Sn", "3a", 0, 0, 0.7002], ["O", "9b", 0.0111, 0.3079, 0.0947], ["O", "9b", 0.0201, 0.7104, 0.5967]], "relaxed_in": "r²SCAN+U (U = 2.4 eV on Ni)", "starting_structure": "a calculated one from the Alexandria database"}, "values": {"mean_charges_e": {"Ni": 1.38, "Sc": 2.13, "Sn": 2.55, "O": -1.24}, "mean_basin_volumes_Å3": {"Ni": 8.3, "Sc": 8.5, "Sn": 10.1, "O": 12.0}}, "ground_state": {"method": "r²SCAN+U", "program": "our DFT code", "energy_above_hull_meV_per_atom": 59, "magnetic_order": "ferromagnetic", "kind_of_order_is_decided_in_this_method": false}, "notes_on_the_results": {"notes": ["The remaining notes are on the crystal's structure and ground state.", "The magnetic order is undecided, since the lowest states are too close to rank with confidence.", "The gap depends on the order: in r²SCAN+U and on the same k-points, another state, with opposed spins and no net moment, has a gap of 0.53 eV.", "The Ni ions lie on a symmetry axis and, by a rough count from the net moment, may have their d level partly filled, and no run started from a Jahn–Teller distortion that alternates from ion to ion. So r²SCAN+U could have missed a gap that needs such a distortion, or an order of the orbitals or charges.", "The crystal comes out as a metal with its U, which suits insulators: a U favours moments, and an order of charges or orbitals that would open a gap can be missed."]}, "run_times": {"this_property": ["Our DFT code, r²SCAN+U single point with Bader charges (10 atoms, 1,024 k-points, spin-polarised): 52 s on 16 vCPUs (AMD EPYC)."]}}